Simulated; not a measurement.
{"formula": "PdPtP", "space_group": "Pnma", "property": "Bader charges", "method": {"name": "r²SCAN, with Bader's analysis of the density", "program": "our DFT code", "known_error": "In our tests on over 100 crystals, our DFT code's and VASP's mean charges of an element differed by 0.01 e in the median, and by about 0.3 e at most, in perchlorates, where our DFT code's match a calculation with all the electrons."}, "notes": ["A Bader charge is not an oxidation state: in a salt it's usually smaller, and in an alloy it also counts how the atoms share the space.", "Our own script averages the atoms' charges, and gives any maximum of the density on a bond between two like atoms of a non-metal or metalloid to those atoms.", "Electrons between the atoms, as in an electride, count as an atom's unless the density has a maximum there.", "The values leave out spin–orbit coupling."], "structure": {"cell": {"a": 7.843, "b": 3.336, "c": 6.917}, "sites": [["Pd", "4c", 0.0381, 0.25, 0.1615], ["Pt", "4c", 0.1463, 0.25, 0.5495], ["P", "4c", 0.2068, 0.25, 0.88]], "relaxed_in": "r²SCAN", "starting_structure": "a calculated one from the Alexandria database"}, "values": {"mean_charges_e": {"Pd": 0.07, "Pt": -0.28, "P": 0.21}, "mean_basin_volumes_Å3": {"Pd": 15.2, "Pt": 17.5, "P": 12.6}}, "ground_state": {"method": "r²SCAN", "program": "our DFT code", "energy_above_hull_meV_per_atom": 102, "magnetic_order": "none"}, "run_times": {"this_property": ["Our DFT code, r²SCAN single point with Bader charges (12 atoms, 500 k-points): 9 s on 16 vCPUs (AMD EPYC)."]}}